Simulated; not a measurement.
{"formula": "Tl3ZnBr5", "space_group": "I4/mcm", "property": "band gap", "method": {"name": "HSE06, without phonons or spin–orbit coupling, but for the values that name the coupling", "program": "dft", "known_error": "In our tests on ten halides of Tl or Pb, HSE06 without spin–orbit coupling missed the measured gap by 0.3 eV on average, either way."}, "notes": ["The change that spin–orbit coupling makes to the gap is from HSE06 made self-consistent with it.", "In our tests on five halides of Tl or Pb, HSE06's gap with the coupling was 0.4 to 1.0 eV narrower than the measured one.", "Coordinates of k are in the reciprocal axes of the conventional cell."], "structure": {"cell": {"a": 8.547, "c": 15.132}, "sites": [["Tl", "4a", 0, 0, 0.25], ["Tl", "8h", 0.151, 0.651, 0], ["Zn", "4b", 0, 0.5, 0.25], ["Br", "4c", 0, 0, 0], ["Br", "16l", 0.1572, 0.6572, 0.3472]], "relaxed_in": "r²SCAN+rVV10", "starting_structure": "a calculated one from the Alexandria database"}, "values": {"band_gap_eV": 3.69, "gap_type": "direct", "valence_top_at": "zone-boundary point k = (0, 0, 1)", "conduction_bottom_at": "zone-boundary point k = (0, 0, 1)", "least_direct_gap_eV": 3.69, "band_gap_with_spin_orbit_eV": 3.36, "least_direct_gap_with_spin_orbit_eV": 3.36}, "ground_state": {"method": "r²SCAN+rVV10", "program": "dft", "energy_above_hull_meV_per_atom": 0, "band_gap_eV": 3.23, "band_gap_with_spin_orbit_eV": 2.9, "magnetic_order": "none"}, "run_times": {"this_property": ["HSE06 single point with band energies, 2 runs (18 atoms): 18 s (2×2×2 k-mesh, bands at 1 k-point) and 29 s (16 k-points, bands at 2 k-points) on 16 vCPUs (Intel Xeon).", "HSE06+SOC single point with band energies (18 atoms, 2×2×2 k-mesh, bands at 1 k-point): 78 s on 32 vCPUs (Intel Xeon).", "Together these used 54 vCPU-minutes."]}}